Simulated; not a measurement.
{"film": "amorphous In–Ga–Zn oxide (In:Ga:Zn = 5:1:3)", "defect": "none", "method": "Plane-wave PAW DFT in VASP 6.6.1, with the potentials In_d, Ga_d_GW, Zn, O and H, at 450 eV, in a periodic amorphous cell of about 72 metal atoms, made self-consistent at the one k-point (¼, ¼, ¼). Each run begins with a rough one in PBEsol, which in a charged cell gives a BRMIX warning, as it starts from neutral atoms. Every run is a single point at a structure that r²SCAN relaxed in our DFT code, in a cell that a learned potential had quenched. The O K edge is the absorption of X-rays by one O's 1s electron, in the dipole approximation, as the mean of three polarisations. The cell is made self-consistent, without spin, with a whole 1s electron or half of one taken from that O and from the cell, in the meta-GGA r²SCAN or LAK. With that density held, the empty levels are found at four special k-points. A line's energy is its level, plus the cost in total energy of the whole hole in the same functional, plus one constant for each method, which puts crystalline ZnO's highest peak at 537.6 eV, the median of seven published spectra, which span 1.1 eV. Lines are Gaussians, 1 eV wide at half height, and there are no vibrations or excitations of a second electron. Everything is for 528 to 548 eV. The edge is where the cross-section first reaches 0.25 Mb, the mean energy is weighted by it, and a peak is a maximum that stands out by 3% of the highest. An initial-state shift is the depth of r²SCAN's 1s level with no hole, less the mean in the perfect cell. The O were drawn at random. In, Ga and Zn count as bonded to O within 2.65, 2.35 and 2.5 Å, and to H within 2.45, 2.2 and 2.25, and H to O within 1.3.", "film's_making": "The film is modelled by 6 cubic, periodic and stoichiometric cells of 168 atoms, with no surface and no hydrogen of their own. A learned potential cooled each from a melt, at 10 K/ps from 1,900 to 700 K, at no pressure. 2 more of this film's cells were dropped for beginning to crystallise. r²SCAN relaxed the cells to zero pressure, though a cube keeps a shear stress of about 1 GPa, and aged them: it put a vacancy (neutral, and +2) or a proton at each O, or a hydride beside each metal atom, relaxed, undid that and relaxed again, and kept any form that was over 0.04 eV lower with no O–O or metal–metal bond. A wider search can still find lower ones. A sputtered or ALD film isn't made so, and its structure may differ.", "known_errors": "At three sites in r²SCAN with a whole hole, a 3×3×3 mesh in place of the four k-points changed the cross-section by 1% on average, and moved the edge and peaks by at most 0.1 eV, though a faint peak can come or go. No larger cell was tried, and no second code has repeated a spectrum.", "lab_check": "Six measured peaks of crystalline β-Ga₂O₃, In₂O₃ and Mg(OH)₂ were compared with our nearest ones. On the scale that we had fixed beforehand, from the highest peaks of ZnO and MgO, r²SCAN's with a whole hole were 1.0 eV off on average, or 30% of the peaks' spacing, which misses our bar of 15%. That matched different peaks of MgO, so after seeing the spectra we set the scale here on ZnO alone. On it the miss is 0.5 eV (15%) with a whole hole in either functional, which is no fresh test. Half a hole does as well on the oxides, but gives no separate first peak in the hydroxide. The heights weren't checked, and we found no measured spectrum of a film like these or of a defect.", "series": "O K edges: perfect cells of amorphous In–Ga–Zn oxide (In:Ga:Zn = 5:1:3)", "cell": {"name": "cell 3", "atoms": "In40 Ga8 Zn24 O96", "side_Å": 12.96, "film's_density_g/cm³": 6.31}, "atoms": [{"O": "atom 110", "neighbours_(and_how_many_O_each_metal_has)": "Zn at 1.89 Å (4 O), Zn at 1.98 Å (4 O), In at 2.08 Å (6 O), In at 2.32 Å (6 O)", "initial-state_shift_in_r²SCAN_eV": -0.19, "cross-section_in_Mb_at_every_0.5_eV_from_528_eV": {"r²SCAN, whole hole": "0.00 0.00 0.00 0.00 0.01 0.03 0.08 0.19 0.34 0.50 0.65 0.80 0.83 0.74 0.67 0.73 0.80 0.75 0.71 0.71 0.67 0.60 0.64 0.75 0.76 0.67 0.59 0.54 0.53 0.49 0.39 0.34 0.35 0.37 0.37 0.37 0.38 0.38 0.36 0.36 0.37"}, "peaks_in_eV_(and_Mb)": {"r²SCAN, whole hole": "533.8 (0.84), 536.0 (0.80), 539.8 (0.77)", "r²SCAN, half a hole": "533.6 (0.86), 535.9 (0.83), 537.4 (0.82), 539.7 (0.94)", "LAK, whole hole": "533.8 (0.81), 535.9 (0.79), 539.8 (0.73), 544.9 (0.37)"}, "edge_eV": {"r²SCAN, whole hole": 531.72, "r²SCAN, half a hole": 531.62, "LAK, whole hole": 531.54}, "mean_energy_eV": {"r²SCAN, whole hole": 538.78, "r²SCAN, half a hole": 538.99, "LAK, whole hole": 538.72}}, {"O": "atom 134", "neighbours_(and_how_many_O_each_metal_has)": "Zn at 1.96 Å (4 O), Zn at 1.98 Å (4 O), In at 2.16 Å (5 O), In at 2.28 Å (6 O)", "initial-state_shift_in_r²SCAN_eV": 0.37, "cross-section_in_Mb_at_every_0.5_eV_from_528_eV": {"r²SCAN, whole hole": "0.00 0.00 0.00 0.00 0.00 0.01 0.03 0.10 0.24 0.48 0.81 1.13 1.21 1.01 0.81 0.77 0.73 0.73 0.76 0.77 0.68 0.60 0.59 0.58 0.52 0.44 0.40 0.39 0.39 0.40 0.38 0.35 0.33 0.31 0.32 0.33 0.33 0.33 0.32 0.33 0.38"}, "peaks_in_eV_(and_Mb)": {"r²SCAN, whole hole": "533.9 (1.22), 537.4 (0.78)", "r²SCAN, half a hole": "533.8 (1.20), 537.2 (1.03)", "LAK, whole hole": "533.8 (1.21), 537.2 (0.75)"}, "edge_eV": {"r²SCAN, whole hole": 532.02, "r²SCAN, half a hole": 531.84, "LAK, whole hole": 531.92}, "mean_energy_eV": {"r²SCAN, whole hole": 538.29, "r²SCAN, half a hole": 538.47, "LAK, whole hole": 538.26}}, {"O": "atom 74", "neighbours_(and_how_many_O_each_metal_has)": "Zn at 1.99 Å (4 O), Zn at 1.99 Å (4 O), Ga at 2.05 Å (5 O), In at 2.10 Å (5 O)", "initial-state_shift_in_r²SCAN_eV": -0.09, "cross-section_in_Mb_at_every_0.5_eV_from_528_eV": {"r²SCAN, whole hole": "0.00 0.00 0.00 0.00 0.00 0.02 0.06 0.14 0.26 0.41 0.55 0.75 0.99 0.93 0.69 0.52 0.54 0.70 0.82 0.89 0.95 0.92 0.82 0.77 0.74 0.72 0.71 0.63 0.50 0.42 0.42 0.45 0.45 0.38 0.30 0.28 0.28 0.28 0.30 0.31 0.30"}, "peaks_in_eV_(and_Mb)": {"r²SCAN, whole hole": "534.1 (1.01), 538.1 (0.95), 543.7 (0.46)", "r²SCAN, half a hole": "534.1 (1.02), 538.2 (1.02), 540.7 (1.00), 543.5 (0.62)", "LAK, whole hole": "534.1 (0.95), 538.1 (0.93), 543.8 (0.45)"}, "edge_eV": {"r²SCAN, whole hole": 531.96, "r²SCAN, half a hole": 531.79, "LAK, whole hole": 531.85}, "mean_energy_eV": {"r²SCAN, whole hole": 538.76, "r²SCAN, half a hole": 539.08, "LAK, whole hole": 538.75}}, {"O": "atom 118", "neighbours_(and_how_many_O_each_metal_has)": "Zn at 2.02 Å (4 O), Zn at 2.04 Å (4 O), In at 2.18 Å (5 O), In at 2.21 Å (6 O)", "initial-state_shift_in_r²SCAN_eV": 0.33, "cross-section_in_Mb_at_every_0.5_eV_from_528_eV": {"r²SCAN, whole hole": "0.00 0.00 0.00 0.00 0.00 0.02 0.08 0.22 0.53 0.83 0.92 0.91 0.86 0.72 0.70 0.81 0.78 0.66 0.60 0.59 0.59 0.62 0.65 0.64 0.59 0.52 0.48 0.47 0.44 0.42 0.45 0.47 0.43 0.37 0.34 0.32 0.32 0.35 0.38 0.39 0.36"}, "peaks_in_eV_(and_Mb)": {"r²SCAN, whole hole": "533.0 (0.92), 535.6 (0.82), 539.1 (0.66), 543.4 (0.47), 547.2 (0.39)", "r²SCAN, half a hole": "533.4 (0.90), 535.5 (0.92), 538.7 (0.78), 543.1 (0.58)", "LAK, whole hole": "532.7 (0.91), 535.6 (0.79), 539.1 (0.63), 543.5 (0.47), 547.1 (0.39)"}, "edge_eV": {"r²SCAN, whole hole": 531.56, "r²SCAN, half a hole": 531.34, "LAK, whole hole": 531.48}, "mean_energy_eV": {"r²SCAN, whole hole": 538.44, "r²SCAN, half a hole": 538.58, "LAK, whole hole": 538.41}}, {"O": "atom 78", "neighbours_(and_how_many_O_each_metal_has)": "Ga at 1.83 Å (4 O), In at 2.03 Å (5 O), In at 2.15 Å (6 O)", "initial-state_shift_in_r²SCAN_eV": -0.36, "cross-section_in_Mb_at_every_0.5_eV_from_528_eV": {"r²SCAN, whole hole": "0.00 0.00 0.00 0.00 0.00 0.02 0.05 0.12 0.24 0.46 0.74 0.85 0.83 0.83 0.85 0.83 0.77 0.76 0.74 0.68 0.65 0.67 0.67 0.64 0.59 0.54 0.49 0.51 0.50 0.44 0.37 0.34 0.35 0.36 0.35 0.38 0.39 0.37 0.36 0.36 0.37"}, "peaks_in_eV_(and_Mb)": {"r²SCAN, whole hole": "535.1 (0.85), 541.7 (0.52), 545.9 (0.39)", "r²SCAN, half a hole": "533.6 (0.82), 536.2 (0.87), 538.4 (0.85), 545.6 (0.45)", "LAK, whole hole": "535.1 (0.86), 541.8 (0.52), 545.7 (0.37)"}, "edge_eV": {"r²SCAN, whole hole": 532.04, "r²SCAN, half a hole": 532.02, "LAK, whole hole": 531.99}, "mean_energy_eV": {"r²SCAN, whole hole": 538.7, "r²SCAN, half a hole": 538.96, "LAK, whole hole": 538.67}}, {"O": "atom 160", "neighbours_(and_how_many_O_each_metal_has)": "Ga at 1.82 Å (4 O), In at 2.08 Å (5 O), In at 2.18 Å (6 O)", "initial-state_shift_in_r²SCAN_eV": -0.12, "cross-section_in_Mb_at_every_0.5_eV_from_528_eV": {"r²SCAN, whole hole": "0.00 0.00 0.00 0.00 0.01 0.03 0.08 0.20 0.38 0.58 0.80 0.93 0.91 0.73 0.63 0.65 0.65 0.65 0.67 0.66 0.64 0.62 0.63 0.60 0.52 0.49 0.55 0.59 0.55 0.48 0.41 0.43 0.47 0.47 0.42 0.36 0.36 0.36 0.34 0.32 0.33"}, "peaks_in_eV_(and_Mb)": {"r²SCAN, whole hole": "533.7 (0.94), 537.1 (0.67), 541.4 (0.59), 544.3 (0.47)", "r²SCAN, half a hole": "533.7 (1.01), 537.3 (0.77), 539.1 (0.77), 541.2 (0.71), 544.0 (0.59)", "LAK, whole hole": "533.6 (0.94), 537.1 (0.65), 541.6 (0.57), 544.3 (0.47)"}, "edge_eV": {"r²SCAN, whole hole": 531.66, "r²SCAN, half a hole": 531.55, "LAK, whole hole": 531.59}, "mean_energy_eV": {"r²SCAN, whole hole": 538.71, "r²SCAN, half a hole": 538.92, "LAK, whole hole": 538.68}}, {"O": "atom 84", "neighbours_(and_how_many_O_each_metal_has)": "Zn at 1.97 Å (4 O), Zn at 2.03 Å (4 O), In at 2.14 Å (5 O), In at 2.19 Å (5 O)", "initial-state_shift_in_r²SCAN_eV": 0.18, "cross-section_in_Mb_at_every_0.5_eV_from_528_eV": {"r²SCAN, whole hole": "0.00 0.00 0.00 0.00 0.00 0.01 0.04 0.13 0.32 0.62 0.95 1.06 0.92 0.87 0.84 0.72 0.62 0.59 0.54 0.55 0.67 0.70 0.66 0.66 0.62 0.57 0.56 0.57 0.54 0.46 0.39 0.37 0.37 0.34 0.33 0.38 0.41 0.36 0.31 0.31 0.34"}, "peaks_in_eV_(and_Mb)": {"r²SCAN, whole hole": "533.4 (1.06), 538.3 (0.71), 545.9 (0.41)", "r²SCAN, half a hole": "533.4 (1.04), 539.3 (0.81), 545.5 (0.48)", "LAK, whole hole": "533.3 (1.05), 538.3 (0.67), 545.8 (0.40)"}, "edge_eV": {"r²SCAN, whole hole": 531.84, "r²SCAN, half a hole": 531.68, "LAK, whole hole": 531.77}, "mean_energy_eV": {"r²SCAN, whole hole": 538.54, "r²SCAN, half a hole": 538.7, "LAK, whole hole": 538.52}}, {"O": "atom 88", "neighbours_(and_how_many_O_each_metal_has)": "In at 2.05 Å (5 O), In at 2.10 Å (6 O), In at 2.12 Å (6 O)", "initial-state_shift_in_r²SCAN_eV": -0.52, "cross-section_in_Mb_at_every_0.5_eV_from_528_eV": {"r²SCAN, whole hole": "0.00 0.00 0.00 0.00 0.02 0.06 0.16 0.33 0.54 0.76 0.91 0.89 0.67 0.53 0.51 0.55 0.70 0.80 0.72 0.62 0.56 0.60 0.67 0.66 0.63 0.60 0.58 0.53 0.46 0.43 0.41 0.39 0.36 0.33 0.33 0.31 0.29 0.29 0.29 0.31 0.31"}, "peaks_in_eV_(and_Mb)": {"r²SCAN, whole hole": "533.2 (0.93), 536.5 (0.80), 539.1 (0.68)", "r²SCAN, half a hole": "533.2 (0.96), 536.5 (0.89), 539.4 (0.80)", "LAK, whole hole": "533.2 (0.89), 536.4 (0.78), 539.2 (0.68)"}, "edge_eV": {"r²SCAN, whole hole": 531.29, "r²SCAN, half a hole": 531.12, "LAK, whole hole": 531.25}, "mean_energy_eV": {"r²SCAN, whole hole": 538.35, "r²SCAN, half a hole": 538.5, "LAK, whole hole": 538.35}}], "mean_spectrum_of_those_atoms": {"cross-section_in_Mb_at_every_0.5_eV_from_528_eV": {"r²SCAN, whole hole": "0.00 0.00 0.00 0.00 0.01 0.02 0.07 0.18 0.36 0.58 0.79 0.91 0.90 0.80 0.71 0.69 0.70 0.71 0.69 0.69 0.68 0.67 0.67 0.66 0.62 0.57 0.55 0.53 0.49 0.44 0.40 0.39 0.39 0.37 0.35 0.34 0.34 0.34 0.33 0.34 0.34", "r²SCAN, half a hole": "0.00 0.00 0.00 0.01 0.02 0.06 0.12 0.23 0.38 0.57 0.77 0.92 0.92 0.84 0.78 0.77 0.78 0.80 0.81 0.81 0.80 0.80 0.82 0.82 0.78 0.73 0.71 0.68 0.62 0.54 0.51 0.50 0.47 0.43 0.40 0.40 0.40 0.39 0.39 0.39 0.40", "LAK, whole hole": "0.00 0.00 0.00 0.00 0.01 0.03 0.09 0.20 0.39 0.60 0.79 0.90 0.88 0.76 0.69 0.68 0.68 0.68 0.66 0.65 0.64 0.63 0.64 0.64 0.60 0.55 0.52 0.51 0.48 0.44 0.40 0.39 0.38 0.36 0.35 0.34 0.34 0.33 0.33 0.33 0.34"}, "peaks_in_eV_(and_Mb)": {"r²SCAN, whole hole": "533.7 (0.93)", "r²SCAN, half a hole": "533.7 (0.94), 539.3 (0.83)", "LAK, whole hole": "533.6 (0.91)"}, "edge_eV": {"r²SCAN, whole hole": 531.73, "r²SCAN, half a hole": 531.58, "LAK, whole hole": 531.65}, "mean_energy_eV": {"r²SCAN, whole hole": 538.58, "r²SCAN, half a hole": 538.78, "LAK, whole hole": 538.54}}, "run_times": ["r²SCAN ground state, with core levels and field gradients, in VASP (168 atoms): 543 s on 16 vCPUs (Intel Xeon).", "r²SCAN single point with a core hole, and its absorption at that density, in VASP, 8 runs (168 atoms): 1,871 to 2,916 s each on 16 vCPUs (AMD EPYC, Intel Xeon).", "r²SCAN single point with half a core hole, and its absorption at that density, in VASP, 8 runs (168 atoms): 1,345 to 3,420 s each on 16 vCPUs (AMD EPYC, Intel Xeon).", "LAK single point with a core hole, and its absorption at that density, in VASP, 8 runs (168 atoms): 1,942 to 3,249 s each on 16 vCPUs (AMD EPYC, Intel Xeon).", "LAK ground state, with core levels and field gradients, in VASP (168 atoms): 601 s on 16 vCPUs (AMD EPYC)."]}